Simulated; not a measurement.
{"property": "capture of carriers at a defect's level", "host": "Hf₀.₅Zr₀.₅O₂ in hafnia's polar orthorhombic form, with Hf and Zr in alternate (001) planes", "formula": "HfZrO4", "space_group": "Pc", "defect": "W on a site of Hf next to a vacancy of Hf", "symbol": "W_Hf–v_Hf", "level": "(-2/-3)", "series": ["Capture at the levels of W_Hf–v_Hf in Hf₀.₅Zr₀.₅O₂ in hafnia's polar orthorhombic form, with Hf and Zr in alternate (001) planes", "Capture at the (-2/-3) level of W_Hf in Hf₀.₅Zr₀.₅O₂ in hafnia's polar orthorhombic form, with Hf and Zr in alternate (001) planes, alone and with a neighbouring defect", "Capture at the (-2/-3) level of v_Hf in Hf₀.₅Zr₀.₅O₂ in hafnia's polar orthorhombic form, with Hf and Zr in alternate (001) planes, alone and with a neighbouring defect"], "method": "Every value is calculated by DFT, and not measured, in our plane-wave PAW DFT code. Each is under its method's name: the screened hybrid HSE06; DD-r²SCAN, which is r²SCAN with a share of 1/ε∞ = 0.205 of unscreened exact exchange; the middle-range hybrid HISS; or plain r²SCAN, whose gap is too narrow. The cell has 144 sites, on r²SCAN's lattice, with one mean-value k-point and smooth cutoffs centred on 510 eV (HSE06 and HISS) and 540 eV (DD-r²SCAN and r²SCAN). Each charge's start came from a search of many sites, shapes and spins in r²SCAN and HSE06, on an earlier build. HSE06 relaxed those starts. To find two states that a downhill path joins, one charge's structure is then given the other charge and relaxed. Each method relaxed both states at those spins, and followed each along the line through the minima, with closed shells kept unpolarised. Lower electronic states were searched for at both minima's structures, and not at the other points. The points take a looser SCF tolerance than the default, which moved a test's energy by under 0.2 meV. Where the carrier leaves its orbital on the defect, the difference of the two curves is extended as a straight line. Levels have Kumagai and Oba's correction (Phys. Rev. B 89, 195205), and count from that method's own band edges. The ions beyond the cell are added, as a second vibration that a point charge displaces, to the relaxation energies, Huang–Rhys factors, light, barriers and cross-sections. Cross-sections follow Alkauskas, Yan and Van de Walle (Phys. Rev. B 90, 075202), on each method's anharmonic curves. All take HSE06's electron–phonon coupling with the bands within 26 meV of the edge, uncorrected for the cell's charge, and a point charge's Sommerfeld factor at HSE06's harmonic mean mass. That analysis is by our own code. There is no spin–orbit coupling, dispersion term, vibrational entropy or narrowing of the gap by vibrations.", "lab_check": {"result": "This kind missed most of the marks that were set before it was compared with measurements. Only its levels passed. The figures are HSE06's, mostly for Si, Ge and GaN, and no gate oxide or silicon nitride was checked.", "levels": "Passed in HSE06 and DD-r²SCAN, and missed in the other two. 55 of 57 were found, and missed by 0.13 eV on average (10% of the gap), and by up to 0.67. DD-r²SCAN's missed by 0.13, HISS's by 0.18 and r²SCAN's by 0.28. Differences within a host missed by 0.14 eV, which is 90% of their mean size, though those over 0.2 eV had the right sign in 93% of pairs. The only three in oxides (Ga₂O₃ and ZnO) were all about 0.4 eV too shallow (34 to 71% of their depth). HSE06's gaps of GaN and AlN are 8% too narrow, and the other hybrids' 5 to 16% too wide. Oxides' gaps may be further off.", "relaxation_energies": "Missed. 20 were too large by 0.17 eV on average (53% of the measured mean), as an offset and not a factor, and the other hybrids' were larger still. In GaN about 0.07 eV of that comes from how the measured ones are defined. Changes within a host were good to 28%, and those over 0.1 eV had the right sign in 96% of pairs. Ten phonon energies were 37% too low, largely as they leave out the ions beyond the cell.", "light": "Missed. All 16 energies were too low, by 0.45 eV on average (17%; DD-r²SCAN's missed by 12% and HISS's by 11%) and by up to 1.3 in ZnO, though changes over 0.2 eV within a host all had the right sign. Ten widths in GaN were within 11% on average, but their order was unreliable.", "cross_sections": "Missed badly. 30 of 44 got a value. The 16 that release under three times their relaxation energy were off by a median factor of 10, and by up to 10⁵. The other 14 were off by a median factor of about 6,000, and by up to 10¹⁰ or more, nearly all too low, as were all 7 at attractive centres.", "barriers": "Missed. The cross-sections' own had a value for only 11, which missed by 0.02 eV on average, or as much as their size. Of the 16 classical barriers on the curves, 8 were under 0.1 eV, and the rest were 0.12 to 2.3 eV. So a high barrier or a small cross-section here doesn't show that the real capture is slow."}, "known_error": "A random sample, of 69 levels of 25 defects, was repeated in HSE06 in a cell about twice as large, at one k-point. In gaps over 2 eV the levels moved by 0.3% of the gap on average, the relaxation energies by 1.5% of their mean and the barriers by 5% of theirs. In narrower gaps those were 1.3%, 7% and 27%, the last mostly in a few cases. Cross-sections typically moved under twofold, but at worst by over 10⁵ (in Ge). By the later, fuller set of those repeats, about one in nine distances between the minima, and one in seven Huang–Rhys factors, moved by 10% or more. Searching 26 crossings in all coordinates changed their barriers by about 20% of their mean, and lowered 5 by over 0.1 eV. In a small cell, VASP's HSE06 repeated 172 sums of the two relaxation energies to 0.3% of their mean in the wider gaps, and to 0.5% in the narrower. In one more it ended in another electronic state, and was 55% higher. A barrier that rests on an extended curve is rough. Searching 61 defects again, with three times the random moves, found a lower state at 7 of their 183 stable charges (4%).", "definitions": "Q is the mass-weighted distance along the straight line from the higher charge's minimum (x = 0) to the lower's (x = 1). A charge's relaxation energy is its energy at the other's structure above its own minimum. Its phonon energy is from the cell's curvature along Q about that minimum, and its Huang–Rhys factor counts the phonons in its relaxation. A barrier on the curves is the least classical energy at which the two states meet, with the carrier at its band's edge. Tunnelling or a crossing off the line can make a real activation energy far lower, and a repulsive centre's field adds to it. Marcus's is (released − λ)²/4λ, for the mean relaxation energy λ, where the two are within twofold. A capture is inverted if it releases more than the final charge's relaxation energy. Light's energies are vertical ones, between the level and that band's edge. They're given where they lie in the gap and both charges keep the carrier on the defect, and don't show that it glows. A width is at half height, for a Gaussian. It takes one vibration along the line for all those in the cell, and so is narrower than they would give wherever soft and stiff ones both take part. A cross-section is for direct capture by many phonons alone, into one final structure, and is the coefficient over √(3kT/m), with the density-of-states mass. It leaves out capture through excited or hydrogen-like states, other vibrations, Auger capture and light, so a real one can be far larger. The carrier is taken to be in its band, though many oxides trap holes by themselves. A host's atom between the sites, with an empty site beside it, has sometimes just swung aside by about 1 Å, with its bonds whole. A small v is a vacancy.", "notes_with_values_in_HSE06_unless_they_name_another_method": ["In this host HSE06 traps a hole with no defect, about 0.35 eV from its band's edge. So a defect binds one only by as much as its level is deeper than that."], "band_gap_eV": {"HSE06": 5.62, "DD-r²SCAN": 6.33, "HISS": 6.49, "r²SCAN": 4.47}, "level_above_valence_band_eV": {"HSE06": 3.89, "DD-r²SCAN": 4.16, "HISS": 4.28, "r²SCAN": 3.24}, "distance_between_the_minima_u½Å": {"HSE06": 1.87, "DD-r²SCAN": 1.9, "HISS": 1.87, "r²SCAN": 1.81}, "longest_move_of_an_atom_Å": {"HSE06": 0.2, "DD-r²SCAN": 0.21, "HISS": 0.2, "r²SCAN": 0.21}, "part_of_each_relaxation_energy_from_ions_beyond_the_cell_eV": 0.29, "states": [{"charge": -2, "net_spin_μB": 0, "structure_in_HSE06": "One W lies on a 7-fold site of Hf, with 7 O at 1.74 to 2.24 Å. A 7-fold site of Hf is empty, 3.77 Å from the W.", "relaxation_energy_eV": {"HSE06": 1.0, "DD-r²SCAN": 1.03, "HISS": 1.09, "r²SCAN": 0.91}, "phonon_energy_meV": {"HSE06": 42, "DD-r²SCAN": 42, "HISS": 44, "r²SCAN": 40}, "Huang_Rhys_factor": {"HSE06": 21.0, "DD-r²SCAN": 21.0, "HISS": 22.0, "r²SCAN": 19.0}}, {"charge": -3, "net_spin_μB": 1, "structure_in_HSE06": "One W lies on a 7-fold site of Hf, with 7 O at 1.82 to 2.32 Å. A 7-fold site of Hf is empty, 3.77 Å from the W.", "relaxation_energy_eV": {"HSE06": 0.99, "DD-r²SCAN": 1.03, "HISS": 1.09, "r²SCAN": 0.89}, "phonon_energy_meV": {"HSE06": 42, "DD-r²SCAN": 42, "HISS": 44, "r²SCAN": 40}, "Huang_Rhys_factor": {"HSE06": 20.0, "DD-r²SCAN": 21.0, "HISS": 22.0, "r²SCAN": 18.0}}], "electron_capture": {"reaction": "W_Hf–v_Hf(-2) + e⁻ → W_Hf–v_Hf(-3)", "centre": "repulsive", "energy_released_eV": {"HSE06": 1.73, "DD-r²SCAN": 2.17, "HISS": 2.21, "r²SCAN": 1.23}, "barrier_rests_on_an_extended_curve_in": "DD-r²SCAN and HISS", "barrier_on_the_curves_eV": {"r²SCAN": 0.04}, "Marcus's_barrier_eV": {"HSE06": 0.13, "DD-r²SCAN": 0.32, "HISS": 0.29, "r²SCAN": 0.03}, "emitted_light_eV": {"HSE06": 0.74, "DD-r²SCAN": 1.14, "HISS": 1.12, "r²SCAN": 0.34}, "its_width_at_0_K_eV": {"HSE06": 0.53, "DD-r²SCAN": 0.54, "HISS": 0.56}, "absorbed_light_that_frees_the_carrier_eV": {"HSE06": 2.72, "DD-r²SCAN": 3.2, "HISS": 3.3, "r²SCAN": 2.14}, "direct_multiphonon_cross_section_at_300_K_cm²": {"HSE06": 4.7e-20, "DD-r²SCAN": 7.4e-22, "HISS": 1.5e-21, "r²SCAN": 6e-19}, "its_range_among_the_hybrids_in_decades": 1.8, "in_HSE06": {"coupling_eV_per_u½Å": 0.018, "coupling_taken_at": "W_Hf–v_Hf(-3)", "Sommerfeld_factor_at_300_K": 0.0004, "coefficient_at_300_K_cm³_per_s": 4.1e-13, "cross_section_cm²": {"150 K": 2.4e-21, "450 K": 2.5e-19}, "its_activation_energy_near_300_K_eV": 0.11}}, "hole_capture": {"reaction": "W_Hf–v_Hf(-3) + h⁺ → W_Hf–v_Hf(-2)", "centre": "attractive", "energy_released_eV": {"HSE06": 3.89, "DD-r²SCAN": 4.16, "HISS": 4.28, "r²SCAN": 3.24}, "barrier_on_the_curves_eV": {"DD-r²SCAN": "over 2.5", "HISS": "over 2.5"}, "Marcus's_barrier_eV": {"HSE06": 2.11, "DD-r²SCAN": 2.38, "HISS": 2.35, "r²SCAN": 1.52}, "emitted_light_eV": {"HSE06": 2.9, "DD-r²SCAN": 3.13, "HISS": 3.2, "r²SCAN": 2.33}, "its_width_at_0_K_eV": {"HSE06": 0.54, "DD-r²SCAN": 0.55, "HISS": 0.57, "r²SCAN": 0.52}, "absorbed_light_that_frees_the_carrier_eV": {"HSE06": 4.88, "DD-r²SCAN": 5.19, "HISS": 5.37, "r²SCAN": 4.13}, "doubts_on_the_cross_section": "In HSE06 the capture releases over three times its relaxation energy, where one vibration gives far too little, and other routes usually take over. An attractive centre often captures much faster through its hydrogen-like states.", "direct_multiphonon_cross_section_at_300_K_cm²": {"HSE06": "under 1e-24", "DD-r²SCAN": "under 1e-24", "HISS": "under 1e-24", "r²SCAN": "under 1e-24"}, "in_HSE06": {"coupling_eV_per_u½Å": 0.0007, "coupling_taken_at": "W_Hf–v_Hf(-2)", "Sommerfeld_factor_at_300_K": 27.0}}, "agreement_between_methods": {"the_level_lies": {"in the gap's upper half": "HSE06, DD-r²SCAN, HISS and r²SCAN"}, "the_lower_barrier_on_the_curves_is": {"the electron's": "HSE06, DD-r²SCAN, HISS and r²SCAN"}, "the_electron's_capture_is": {"inverted": "HSE06, DD-r²SCAN, HISS and r²SCAN"}, "the_hole's_capture_is": {"inverted": "HSE06, DD-r²SCAN, HISS and r²SCAN"}, "range_of_λ_among_the_hybrids_as_percent_of_its_mean": 9}, "atoms_in_HSE06": {"orbital_that_takes_the_carrier": "By Löwdin's projections at x = 0.5 and one k-point, which can make like atoms differ, it has 65% on W1 (mostly d) and 10% on O1 (mostly p), and 1% on the half of the atoms that is furthest from the defect.", "bonds_and_near_distances_that_change_most_Å_from_-2_to_-3": ["Zr2–O1 3.125 → 2.918", "O1–O12 3.301 → 3.496", "Zr1–O1 2.301 → 2.133", "O11–O1 3.565 → 3.697", "Zr3–O4 2.481 → 2.353", "O4–W1 1.962 → 2.067", "O1–W1 1.743 → 1.817", "O8–W1 2.245 → 2.318", "O1–O9 4.692 → 4.759"], "shortest_distances_between_a_vacancy's_neighbours_Å": ["O–O 2.71 → 2.70 (2.53 in the perfect crystal)", "O–O 2.74 → 2.73 (2.53 in the perfect crystal)", "O–O 2.75 → 2.74 (2.53 in the perfect crystal)", "O–O 2.89 → 2.89 (2.66 in the perfect crystal)", "O–O 2.90 → 2.91 (2.54 in the perfect crystal)", "O–O 2.94 → 2.89 (2.72 in the perfect crystal)"], "columns": "atom | place at x = 0, in Å from the defect's middle | move to x = 1, in Å | moments at x = 0 and 1, in μB | Bader charges likewise", "nearest_atoms": ["W1 | 1.32 -1.35 0.00 | 0.02 0.02 0.00 | 0.00 0.75 | 3.18 2.84", "O1 | 0.58 0.03 -0.77 | -0.05 -0.04 -0.19 | 0.00 0.06 | -1.04 -1.16", "O2 | 1.77 -0.39 1.61 | 0.00 0.00 0.05 | 0.00 0.02 | -1.28 -1.31", "O3 | 2.22 -2.60 -1.20 | 0.06 -0.02 -0.04 | 0.00 0.02 | -1.29 -1.33", "O4 | 0.06 -2.28 1.18 | -0.08 0.00 0.06 | 0.00 0.03 | -1.31 -1.35", "O5 | 3.07 -0.45 -0.60 | 0.00 0.03 -0.03 | 0.00 0.01 | -1.32 -1.33", "O6 | -2.32 -0.43 -0.82 | -0.01 0.01 0.02 | 0.00 0.00 | -1.26 -1.27", "O7 | 2.58 -2.69 1.24 | -0.02 -0.02 0.01 | 0.00 0.01 | -1.37 -1.38", "O8 | -0.26 -2.35 -1.24 | -0.03 -0.05 -0.01 | 0.00 0.01 | -1.35 -1.35", "O9 | -2.87 2.40 1.35 | 0.00 0.00 -0.01 | 0.00 0.00 | -1.30 -1.30", "O10 | -0.07 2.79 -1.37 | -0.01 0.01 0.00 | 0.00 0.00 | -1.34 -1.34", "O11 | -0.01 2.81 1.38 | 0.01 -0.01 0.00 | 0.00 0.00 | -1.32 -1.32", "O12 | -0.77 0.36 2.22 | -0.02 0.02 0.03 | 0.00 0.00 | -1.27 -1.27", "O13 | -3.06 2.50 -1.38 | 0.00 0.00 0.00 | 0.00 0.00 | -1.31 -1.31", "Zr1 | 0.97 1.41 -2.57 | -0.02 -0.05 0.04 | 0.00 0.01 | 2.74 2.74", "Zr2 | -1.70 -1.26 -2.46 | 0.04 0.02 0.03 | 0.00 0.01 | 2.70 2.70", "Zr3 | -1.70 -1.28 2.61 | 0.02 -0.02 -0.02 | 0.00 0.01 | 2.70 2.70"]}, "curves_in_HSE06": {"columns": "x | Q in u½Å | the cell's energy in eV above its own minimum, of W_Hf–v_Hf(-2) | of W_Hf–v_Hf(-3). Brackets mark a point that the curve leaves out, as one charge's electrons are changing their state there or before it, and a dash one that wasn't obtained.", "points": ["-1.87 | -3.50 | 2.609 | –", "-1.38 | -2.58 | 1.405 | –", "-0.91 | -1.70 | 0.603 | (2.397)", "-0.44 | -0.83 | 0.141 | 1.423", "0.00 | 0.00 | 0.000 | 0.704", "0.25 | 0.47 | 0.045 | 0.401", "0.50 | 0.93 | 0.179 | 0.180", "0.75 | 1.40 | 0.401 | 0.045", "1.00 | 1.87 | 0.712 | 0.000", "1.44 | 2.69 | 1.469 | 0.143", "1.90 | 3.54 | 2.543 | 0.604", "2.36 | 4.41 | 3.923 | 1.404", "2.85 | 5.31 | 5.669 | 2.604"]}, "host_crystal": {"primitive_cell_Å": ["0.0000 5.0511 0.0000", "-0.0077 0.0000 5.0781", "5.2654 0.0000 -0.0080"], "supercell_matrix": [[-2, 1, -1], [1, -2, -1], [-1, -2, 1]], "nearest_image_Å": 12.5, "means_over_directions_in_r²SCAN": {"optical_permittivity": 4.88, "static_permittivity": 23.6, "mean_longitudinal_optical_phonon_meV": 83}, "masses_of_one_band_and_valley_in_HSE06": {"electron": {"density_of_states": 1.8, "harmonic_mean": 1.8}, "hole": {"density_of_states": 2.5, "harmonic_mean": 1.7}}}, "run_times": ["HSE06 relaxation and search for lower electronic states in our DFT code, 3 runs (143 atoms): 36 to 41 s each on one H100.", "HSE06 in our DFT code: both charges' relaxations, the points of both curves, and the searches for lower electronic states (143 atoms): 275 s on one H100.", "HSE06 relaxation of the perfect supercell, and band edges in the primitive cell, in our DFT code (144 atoms): 24 s on one H200.", "HSE06 electron–phonon couplings with the band edges in our DFT code (143 atoms): 149 s on one H100.", "DD-r²SCAN in our DFT code: both charges' relaxations, the points of both curves, and the searches for lower electronic states (143 atoms): 293 s on one H100.", "DD-r²SCAN relaxation of the perfect supercell, and band edges in the primitive cell, in our DFT code (144 atoms): 24 s on one H200.", "HISS in our DFT code: both charges' relaxations, the points of both curves, and the searches for lower electronic states (143 atoms): 304 s on one H100.", "HISS relaxation of the perfect supercell, and band edges in the primitive cell, in our DFT code (144 atoms): 34 s on one H200.", "r²SCAN in our DFT code: both charges' relaxations, the points of both curves, and the searches for lower electronic states (143 atoms): 1,175 s on 32 vCPUs (AMD EPYC 9755).", "r²SCAN relaxation of the perfect supercell, and band edges in the primitive cell, in our DFT code (144 atoms): 17 s on 32 vCPUs (AMD EPYC)."]}